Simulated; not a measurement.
{"formula": "HfFe4Ag", "space_group": "F-43m", "property": "Bader charges", "method": {"name": "r²SCAN, with Bader's analysis of the density", "program": "our DFT code", "known_error": "In our tests on over 100 crystals, our DFT code's and VASP's mean charges of an element differed by 0.01 e in the median, and by about 0.3 e at most, in perchlorates, where our DFT code's match a calculation with all the electrons."}, "notes": ["A Bader charge is not an oxidation state: in a salt it's usually smaller, and in an alloy it also counts how the atoms share the space.", "Our own script averages the atoms' charges, and gives any maximum of the density on a bond between two like atoms of a non-metal or metalloid to those atoms.", "Electrons between the atoms, as in an electride, count as an atom's unless the density has a maximum there.", "The values leave out spin–orbit coupling.", "The remaining notes are on the crystal's structure and ground state.", "r²SCAN puts the magnetic metals Cr, Fe and Co too low in energy beside many of their compounds, so one that has been made can seem unstable, most of all where that element is among its competing phases.", "r²SCAN can give a metal moments that are too large, or that the real one lacks, and can choose the wrong order."], "structure": {"cell": {"a": 6.966}, "sites": [["Hf", "4a", 0, 0, 0], ["Fe", "16e", 0.6263, 0.6263, 0.6263], ["Ag", "4c", 0.25, 0.25, 0.25]], "relaxed_in": "r²SCAN", "starting_structure": "a calculated one from the Alexandria database"}, "values": {"mean_charges_e": {"Hf": 1.54, "Fe": -0.26, "Ag": -0.51}, "mean_basin_volumes_Å3": {"Hf": 13.8, "Fe": 13.2, "Ag": 17.8}}, "ground_state": {"method": "r²SCAN", "program": "our DFT code", "energy_above_hull_meV_per_atom": 131, "magnetic_order": "ferrimagnetic"}, "run_times": {"this_property": ["Our DFT code, r²SCAN single point with Bader charges (6 atoms, 1,024 k-points, spin-polarised): 67 s on 4 vCPUs (Intel Xeon)."]}}